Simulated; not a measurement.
{"title": "GeH₄(g) → GeH₃* + H*, at the two atoms of one dimer (bare Si and bare Si) on Si₀.₇₅Ge₀.₂₅(001)-2×1", "sort": "dissociative adsorption", "process": "epitaxy on Si₀.₇₅Ge₀.₂₅ from the vapour, or its doping, pretreatment or contamination", "equation": "GeH₄(g) → GeH₃* + H*", "surface": "Si₀.₇₅Ge₀.₂₅(001)-2×1: rows of dimers, eight to a cell. It is clean. The site is the two atoms of one dimer (Si and Si), which are bare. In the equation, * marks a group on the surface.", "molecules": ["germane"], "series": [{"series": "dissociative adsorption, as the crystal changes (reaction: GeH₄(g) → GeH₃* + H*; face: (001)-2×1; cover of the other sites: none; site: the two atoms of one dimer)", "what_changes": "the crystal", "here": "Si₀.₇₅Ge₀.₂₅, at the two atoms of one dimer (bare Si and bare Si)"}, {"series": "dissociative adsorption, as the strain changes (reaction: GeH₄(g) → GeH₃* + H*; crystal: Si₀.₇₅Ge₀.₂₅; face: (001)-2×1; cover of the other sites: none; at the two atoms of one dimer (bare Si and bare Si))", "what_changes": "the strain", "here": "none"}, {"series": "dissociative adsorption, as the reaction changes (crystal: Si₀.₇₅Ge₀.₂₅; face: (001)-2×1; cover of the other sites: none; at the two atoms of one dimer (bare Si and bare Si))", "what_changes": "the reaction", "here": "GeH₄(g) → GeH₃* + H*"}], "method": {"slab": "The slab has 7 atomic layers, and was built at the weighted mean of the r²SCAN+rVV10 lattice constants of Si and Ge. Its atoms are in one fixed random arrangement, apart from the site's, and other arrangements would give other values. Its lowest two layers are held, as is the underside's ending of H. The top's reconstruction and cover were chosen, and weren't tested against others. For this record DFT relaxed all but the 64 held atoms of the slab's 144 (Ge₂₇Si₈₅H₃₂), in a periodic cell of 15.53 by 15.53 Å at 90° (2.41 nm²) that is 25 Å high.", "dft": "Plane-wave PAW DFT in our DFT code, with a cutoff of 510 eV (around which the plane waves fade out), the single k-point (0.25, 0.25), Gaussian smearing of 0.02 eV and a dipole correction. Each gas is one molecule in a box, at the same cutoff. Structures were converged on r²SCAN+rVV10's own forces, to 0.03 eV/Å unless a doubt says otherwise, by our optimiser, in which a learned potential only chooses the next point. Each energy is then a single point with a search for lower electronic states, magnetic ones included. The values in HSE06-D3(BJ), rev-vdW-DF2 and RPBE are such single points on r²SCAN+rVV10's structures, and not those methods' own minima or saddles. RPBE has no dispersion term, so can put a state that dispersion binds, as it does a large adsorbed molecule, far too high.", "search": "Paths were searched with the potential PET-MAD (PET-MAD-S 1.6, learned from r²SCAN without spin), with D3(BJ) added. From 2 choices of reacting atoms it relaxed 191 poses with the bonds half made, tried to climb from 5 of them to saddles, and drove the bonds from 20 other starts, and found 15 paths, repeats included. Some of those tries were on this slab with its other bare atoms of group IV capped by H, since the potential can let them catch the fragments. A saddle from there was only a first guess on the bare slab. 2 of the lowest paths were then tried in DFT. The record gives one that runs downhill from the gas if there is one, and otherwise the lowest, preferring those without side reactions. Each saddle has a negative curvature in DFT, and was followed down on both sides. A lower path, or another reaction altogether, may exist. Any barrier between the gas and the path's start wasn't searched for in DFT.", "zero_point_terms": "They are harmonic, from the vibrations of 11 atoms at and around the reacting bonds, with all the others held. Each is for r²SCAN+rVV10's own states, and needn't suit a method whose value is between others. ", "warnings": "The optimiser's points go through the program's interface for dynamics, which can warn of a trajectory's energy whenever the search jumps to an unrelated structure. A real change of electronic state at a given structure shows against its single point, and is then listed as a doubt."}, "known_errors": ["This sort of step missed our check against measurements. Against 3 measured activation energies of hydrides' and HCl's sticking on Si(001) and Ge(001), with zero-point terms added and the lowest of our mechanisms for each, r²SCAN+rVV10 was off by 0.33 eV on average (98% of their mean size), and too low in each. On the same structures the error was 0.26 eV (77%) in HSE06-D3(BJ), 0.21 eV (62%) in rev-vdW-DF2, 0.19 eV (57%) in RPBE. An apparent activation energy of sticking is only a rough measure of the saddle's energy from the gas.", "In 94 random steps of this kind, a second search with two to four times the tries found a path more than 0.1 eV lower, or one with no barrier, in 6, where barriers averaged 1.0 eV. Six slower ones hadn't ended, and neither search can find a mechanism that wasn't among its routes.", "On our structures, mostly of non-metals, VASP's single points repeated 133 of r²SCAN+rVV10's barriers to 0.008 eV on average (1% of their mean size), and 159 reaction energies to 0.012 eV (1%). A finer k-mesh moved such values by under 0.01 eV on average (under 1%), and by 0.17 eV at most.", "Energies are electronic ones, extrapolated to no smearing, with no zero-point, thermal or entropy terms and no spin–orbit coupling. They hold for this slab and coverage, and the slab's size wasn't varied for this case."], "reacting_bonds": {"site_and_mechanism": "GeH₃ goes to a surface Si atom and H to the other", "bonds_to_form": ["Ge145–Si12", "H146–Si11"], "bonds_to_break": ["Ge145–H146"]}, "outcome": "One saddle was found on the path.", "values": [{"quantity": "barrier", "definition": "The energy of the saddle less that of the adsorbed complex. The path itself starts 0.16 eV above the latter, and no barrier between those two was calculated.", "eV": {"r²SCAN+rVV10": 0.49, "HSE06-D3(BJ)": 0.54, "rev-vdW-DF2": 0.5, "RPBE": 0.29}, "agreement": "The slab's 3 methods with dispersion span 0.05 eV, or 10% of r²SCAN+rVV10's value.", "zero_point_term_to_add_eV": {"r²SCAN+rVV10": -0.03}}, {"quantity": "saddle's energy from the gas", "definition": "The energy of the saddle less that of the reactants apart. It's negative where the saddle lies below the gas's level.", "eV": {"r²SCAN+rVV10": -0.08, "HSE06-D3(BJ)": -0.15, "rev-vdW-DF2": 0.01, "RPBE": 0.36}, "agreement": "The slab's 3 methods with dispersion lie on both sides of zero, and span 0.16 eV. RPBE, without dispersion, has the opposite sign to r²SCAN+rVV10.", "zero_point_term_to_add_eV": {"r²SCAN+rVV10": 0.0}}, {"quantity": "reverse barrier", "definition": "The energy of the saddle less that of the path's end.", "eV": {"r²SCAN+rVV10": 2.28, "HSE06-D3(BJ)": 2.26, "rev-vdW-DF2": 2.12, "RPBE": 2.11}, "agreement": "The slab's 3 methods with dispersion span 0.16 eV, or 7% of r²SCAN+rVV10's value.", "zero_point_term_to_add_eV": {"r²SCAN+rVV10": -0.05}}, {"quantity": "largest rise", "definition": "Each method's own largest rise from one state to a later one, between the reactants and the products, among the states that it calculated. In r²SCAN+rVV10 it's from the adsorbed complex to the saddle.", "eV": {"r²SCAN+rVV10": 0.49, "HSE06-D3(BJ)": 0.54, "rev-vdW-DF2": 0.5, "RPBE": 0.36}, "agreement": "The slab's 3 methods with dispersion span 0.05 eV, or 10% of r²SCAN+rVV10's value.", "zero_point_term_to_add_eV": {"r²SCAN+rVV10": -0.03}}, {"quantity": "adsorption energy", "definition": "The energy of the adsorbed complex less that of the reactants apart. It's negative where the gas binds, before it reacts. Only places near the reacting sites were searched.", "eV": {"r²SCAN+rVV10": -0.57, "HSE06-D3(BJ)": -0.69, "rev-vdW-DF2": -0.49, "RPBE": 0.07}, "agreement": "The slab's 3 methods with dispersion agree on the sign, and span 0.20 eV, or 35% of r²SCAN+rVV10's value. RPBE, without dispersion, has the opposite sign to r²SCAN+rVV10.", "zero_point_term_to_add_eV": {"r²SCAN+rVV10": 0.03}}, {"quantity": "reaction energy", "definition": "The energy of the path's end less that of the reactants apart. It's negative where the step releases energy. The product is the minimum in which this path ends, and may not be the lowest.", "eV": {"r²SCAN+rVV10": -2.36, "HSE06-D3(BJ)": -2.4, "rev-vdW-DF2": -2.11, "RPBE": -1.75}, "agreement": "The slab's 3 methods with dispersion agree on the sign, and span 0.29 eV, or 12% of r²SCAN+rVV10's value. RPBE, without dispersion, has the same sign as r²SCAN+rVV10.", "zero_point_term_to_add_eV": {"r²SCAN+rVV10": 0.05}}], "rate_constants": {"about": "log₁₀ of rates in s⁻¹ over one saddle at one site, by harmonic transition-state theory. Each takes its method's energies, and r²SCAN+rVV10's quantum vibrations of the atoms that the zero-point terms cover, with those under 50 cm⁻¹ raised to that. The spread is that of the methods with dispersion. It isn't the whole error, since tunnelling, other paths, anharmonic motion and the other atoms' entropy are left out. None is given where a barrier is too low for the theory, or from a molecule that the method binds by under 3kT. They haven't been checked against measurements, and aren't rates of growth or etching.", "tables": [{"of": "From the gas over the saddle. It's for a free site and an ideal gas at 1 Torr, and holds while adsorbed molecules mostly desorb again. None is given where they would mostly fill the site.", "rates": [{"celsius": 400, "log10_per_second": {"r²SCAN+rVV10": 3.0, "HSE06-D3(BJ)": 3.5, "rev-vdW-DF2": 2.3, "RPBE": -0.3}, "spread_in_decades": 1.2}, {"celsius": 600, "log10_per_second": {"r²SCAN+rVV10": 3.0, "HSE06-D3(BJ)": 3.4, "rev-vdW-DF2": 2.5, "RPBE": 0.5}, "spread_in_decades": 0.9}, {"celsius": 800, "log10_per_second": {"r²SCAN+rVV10": 3.1, "HSE06-D3(BJ)": 3.4, "rev-vdW-DF2": 2.6, "RPBE": 1.0}, "spread_in_decades": 0.8}, {"celsius": 1000, "log10_per_second": {"r²SCAN+rVV10": 3.1, "HSE06-D3(BJ)": 3.4, "rev-vdW-DF2": 2.8, "RPBE": 1.4}, "spread_in_decades": 0.6}]}, {"of": "From the adsorbed complex over the saddle. The molecule can desorb instead, so this doesn't rank gases by how readily they react. ", "rates": [{"celsius": 400, "log10_per_second": {"r²SCAN+rVV10": 8.9, "HSE06-D3(BJ)": 8.5, "rev-vdW-DF2": 8.8, "RPBE": null}, "spread_in_decades": 0.4}, {"celsius": 600, "log10_per_second": {"r²SCAN+rVV10": 9.7, "HSE06-D3(BJ)": 9.4, "rev-vdW-DF2": 9.6, "RPBE": null}, "spread_in_decades": 0.3}, {"celsius": 800, "log10_per_second": {"r²SCAN+rVV10": 10.2, "HSE06-D3(BJ)": 10.0, "rev-vdW-DF2": 10.2, "RPBE": null}, "spread_in_decades": 0.2}, {"celsius": 1000, "log10_per_second": {"r²SCAN+rVV10": 10.6, "HSE06-D3(BJ)": 10.4, "rev-vdW-DF2": 10.5, "RPBE": null}, "spread_in_decades": 0.2}]}, {"of": "Backwards from the path's end over the saddle.", "rates": [{"celsius": 400, "log10_per_second": {"r²SCAN+rVV10": -3.9, "HSE06-D3(BJ)": -3.8, "rev-vdW-DF2": -2.8, "RPBE": -2.7}, "spread_in_decades": 1.1}, {"celsius": 600, "log10_per_second": {"r²SCAN+rVV10": -0.1, "HSE06-D3(BJ)": 0.0, "rev-vdW-DF2": 0.8, "RPBE": 0.9}, "spread_in_decades": 0.9}, {"celsius": 800, "log10_per_second": {"r²SCAN+rVV10": 2.3, "HSE06-D3(BJ)": 2.4, "rev-vdW-DF2": 3.0, "RPBE": 3.1}, "spread_in_decades": 0.7}, {"celsius": 1000, "log10_per_second": {"r²SCAN+rVV10": 4.0, "HSE06-D3(BJ)": 4.1, "rev-vdW-DF2": 4.6, "RPBE": 4.7}, "spread_in_decades": 0.6}]}]}, "notes": ["HSE06-D3(BJ)'s values are less sure, since the program warned of the surface before the step, the saddle, the path's end and the adsorbed complex (dispersion reference change)."], "states": {"about": "All of these are r²SCAN+rVV10's, unless a key names another method. An atom's number is its place in the cell, and a bonded neighbour is any atom within about 1.3 times the sum of the covalent radii, which at a saddle can be a mere contact. Energies count from the surface before the step, with any arriving gas far away. An imaginary wavenumber is from DFT's curvature along a direction that the optimiser's model gave, so its size is a lower limit. Stiff vibrations are the harmonic ones above 1300 cm⁻¹, of the atoms around the reacting bonds alone. Bader's charges are left out where their basins were doubtful, and on a slab with covalent bonds between like atoms, where their signs can mislead. Löwdin's are on another scale, and are too positive by the electrons that their orbitals miss, as their mean shows. A slab's gap and edges are those of the whole thin slab at its k-points, surface states and underside included, so they aren't the material's own. Those points omit Γ, so they can overstate even the slab's gap, and serve only to compare states. Where a molecule has no bound empty level, its LUMO is a state of its box. The dipole is the whole cell's, and is positive where its positive end is on top.", "in_order": [{"state": "the surface before the step", "is": "a minimum", "bonded_neighbours_Å": {"Si11": "Si12 2.33, Si27 2.33, Ge23 2.37", "Si12": "Si11 2.33, Si28 2.38, Si24 2.39"}, "loewdin_charges_e": {"Si11": 0.25, "Si12": -0.13, "mean of all atoms": 0.04}, "gap_eV": {"r²SCAN+rVV10": 0.59, "HSE06-D3(BJ)": 0.96}, "band_edges_from_the_vacuum_eV": {"r²SCAN+rVV10": {"highest_filled": -5.3, "lowest_empty": -4.71}, "HSE06-D3(BJ)": {"highest_filled": -5.45, "lowest_empty": -4.49}}, "dipole_e_Å": -0.29}, {"state": "the arriving gas", "is": "a molecule of GeH₄", "lengths_Å": {"Ge145–H146": 1.52}, "stiff_vibrations_per_cm": [2165, 2175, 2176, 2176], "bonded_neighbours_Å": {"Ge145": "H146 1.52, H149 1.52, H148 1.52, H147 1.52", "H146": "Ge145 1.52"}, "loewdin_charges_e": {"Ge145": 0.39, "H146": -0.04, "mean of all atoms": 0.04}, "homo_lumo_gap_eV": {"r²SCAN+rVV10": 8.5, "HSE06-D3(BJ)": 8.66}}, {"state": "the adsorbed complex", "is": "a minimum off the path, the lowest that was found with the gas whole, which may lie at another site", "energy_eV": -0.57, "lengths_Å": {"Ge145–H146": 1.51, "H147–Si8": 1.73, "Ge145–Si8": 3.01}, "stiff_vibrations_per_cm": [1574, 2163, 2201, 2222], "bonded_neighbours_Å": {"Si8": "H147 1.73, Si24 2.36, Si20 2.36, Ge7 2.50", "Ge145": "H146 1.51, H148 1.51, H149 1.52, H147 1.65", "H146": "Ge145 1.51", "H147": "Ge145 1.65, Si8 1.73"}, "loewdin_charges_e": {"Si8": 0.22, "Ge145": 0.51, "H146": -0.01, "H147": -0.05, "mean of all atoms": 0.04}, "gap_eV": {"r²SCAN+rVV10": 0.61, "HSE06-D3(BJ)": 0.98}, "dipole_e_Å": 0.04, "other_bonds_since_the_reactants": "Si8–H147 formed"}, {"state": "the path's start", "is": "a minimum", "energy_eV": -0.41, "lengths_Å": {"Ge145–Si12": 3.79, "H146–Si11": 1.79, "Ge145–H146": 1.6}}, {"state": "the saddle", "is": "a saddle", "energy_eV": -0.08, "lengths_Å": {"Ge145–Si12": 2.95, "H146–Si11": 1.59, "Ge145–H146": 1.82}, "angles_deg": {"H146–Ge145–Si12": 76, "Ge145–H146–Si11": 120}, "imaginary_wavenumber_per_cm": 220, "stiff_vibrations_per_cm": [1707, 2073, 2141, 2185], "bonded_neighbours_Å": {"Si11": "H146 1.59, Si27 2.35, Si12 2.40, Ge23 2.40, Ge145 2.96", "Si12": "Si28 2.37, Si24 2.38, Si11 2.40, Ge145 2.95", "Ge145": "H149 1.52, H147 1.52, H148 1.54, H146 1.82, Si12 2.95, Si11 2.96", "H146": "Si11 1.59, Ge145 1.82"}, "loewdin_charges_e": {"Si11": 0.23, "Si12": -0.18, "Ge145": 0.5, "H146": -0.05, "mean of all atoms": 0.04}, "gap_eV": {"r²SCAN+rVV10": 0.61, "HSE06-D3(BJ)": 0.98}, "dipole_e_Å": 0.06}, {"state": "the path's end", "is": "a minimum", "energy_eV": -2.36, "lengths_Å": {"Ge145–Si12": 2.37, "H146–Si11": 1.49, "Ge145–H146": 4.04}, "stiff_vibrations_per_cm": [2102, 2130, 2140, 2157], "bonded_neighbours_Å": {"Si11": "H146 1.49, Si27 2.36, Si12 2.40, Ge23 2.40", "Si12": "Si28 2.36, Si24 2.37, Si11 2.40, Ge145 2.37", "Ge145": "H149 1.53, H148 1.53, H147 1.53, Si12 2.37", "H146": "Si11 1.49"}, "loewdin_charges_e": {"Si11": 0.17, "Si12": 0.06, "Ge145": 0.27, "H146": -0.04, "mean of all atoms": 0.04}, "gap_eV": {"r²SCAN+rVV10": 0.63, "HSE06-D3(BJ)": 1.01}, "dipole_e_Å": -0.21}]}, "structures": {"about": "Positions in Å of the reacting groups and the atoms that hold them, with the vacuum along +z. The slab is periodic in its plane, so two bonded atoms may be printed a cell apart. The minima and saddles are r²SCAN+rVV10's.", "the path's start": "Si11 8.74 7.81 14.78; Si12 11.06 7.77 15.37; Ge23 7.89 5.75 13.94; Si24 11.54 5.93 13.92; Si27 7.94 9.82 13.87; Si28 11.54 9.58 13.89; Ge145 8.22 7.91 17.87; H146 7.83 7.88 16.32; H147 9.09 9.14 18.06; H148 6.85 8.02 18.53; H149 8.92 6.60 18.14", "the saddle": "Si11 8.64 7.81 14.85; Si12 11.00 7.77 15.26; Ge23 7.89 5.74 13.93; Si24 11.55 5.89 13.90; Si27 7.93 9.83 13.87; Si28 11.55 9.62 13.88; Ge145 9.38 7.85 17.72; H146 8.16 7.86 16.37; H147 10.18 9.10 18.01; H148 8.05 7.94 18.50; H149 10.00 6.49 18.00", "the path's end": "Si11 8.50 7.82 15.10; Si12 10.90 7.76 15.08; Ge23 7.90 5.79 13.95; Si24 11.54 5.84 13.85; Si27 7.94 9.77 13.90; Si28 11.55 9.66 13.83; Ge145 12.01 7.77 17.18; H146 8.03 7.84 16.52; H147 13.52 7.69 16.92; H148 11.71 9.05 17.95; H149 11.60 6.57 18.02"}, "run_times": ["relaxations with the learned potential PET-MAD and D3(BJ) (144 atoms): 56 s on 8 vCPUs (AMD EPYC).", "r²SCAN+rVV10 relaxation in our DFT code, with the learned potential PET-MAD choosing the steps, 6 runs (144 to 149 atoms): 93 to 257 s each on 16 vCPUs (AMD EPYC).", "r²SCAN+rVV10 single point in our DFT code, with a search for lower electronic states, 9 runs (144 to 149 atoms): 254 to 386 s each on 16 vCPUs (AMD EPYC, Intel Xeon).", "search for the step's paths with the learned potential PET-MAD and D3(BJ), 2 runs (149 to 163 atoms): 2,799 to 5,360 s each on 16 vCPUs (AMD EPYC).", "r²SCAN+rVV10 relaxation of a molecule in our DFT code, with the learned potential PET-MAD choosing the steps (5 atoms): 18 s on 8 vCPUs (AMD EPYC).", "r²SCAN+rVV10 single point of a molecule in our DFT code, with a search for lower electronic states (5 atoms): 19 s on 8 vCPUs (AMD EPYC).", "r²SCAN+rVV10 search for saddles and their ends in our DFT code, with the learned potential PET-MAD choosing the steps (149 atoms): 1,199 s on 16 vCPUs (AMD EPYC).", "rev-vdW-DF2 single point of a molecule in our DFT code, with a search for lower electronic states (5 atoms): 11 s on 8 vCPUs (AMD EPYC).", "RPBE single point of a molecule in our DFT code, with a search for lower electronic states (5 atoms): 6 s on 8 vCPUs (AMD EPYC).", "HSE06-D3(BJ) single point of a molecule in our DFT code, with a search for lower electronic states (5 atoms): 16 s on 8 vCPUs (AMD EPYC).", "rev-vdW-DF2 single point in our DFT code, with a search for lower electronic states (144 atoms): 102 s on 16 vCPUs (AMD EPYC).", "RPBE single point in our DFT code, with a search for lower electronic states (144 atoms): 96 s on 16 vCPUs (AMD EPYC).", "HSE06-D3(BJ) single point in our DFT code, with a search for lower electronic states (144 atoms): 23 s on one H200.", "rev-vdW-DF2 single points on 3 structures in our DFT code, with a search for lower electronic states (149 atoms): 340 s on 16 vCPUs (Intel Xeon).", "RPBE single points on 3 structures in our DFT code, with a search for lower electronic states (149 atoms): 283 s on 16 vCPUs (Intel Xeon).", "HSE06-D3(BJ) single points on 3 structures in our DFT code, with a search for lower electronic states (149 atoms): 75 s on one H200.", "r²SCAN+rVV10 force constants by finite differences in our DFT code, 4 runs (144 to 149 atoms): 718 to 1,460 s each on 16 vCPUs (AMD EPYC, Intel Xeon).", "r²SCAN+rVV10 force constants by finite differences in our DFT code (5 atoms): 53 s on 8 vCPUs (AMD EPYC)."]}